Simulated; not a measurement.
{"formula": "V7Fe6B8", "space_group": "P6/m", "property": "relaxed structure and formation energy", "method": {"name": "r²SCAN", "program": "dft", "known_error": "On magnetic metals in our tests, it missed measured formation enthalpies by 0.08 eV per atom and volumes by 2% on average. Its competing phases and elements may have used any of our builds. Put on one zero, their energies agreed within 0.13 meV per atom in nine of ten, but about one magnetic run in fifty ended in another state."}, "notes": ["A learned potential took the relaxation's first steps, and DFT finished it. No distortion of lower symmetry was looked for, except any that an order of spins or orbitals brings, so the crystal may be unstable against one.", "The hull is built from a list of measured and predicted phases of these elements, in the same method. Most of those were relaxed by a learned potential and then loosely by DFT, which in a few left the potential's cell as it was.", "In our tests the cohesive energies of 22 transition metals missed by 0.4 eV per atom on average, and a compound carries its elements' errors in proportion.", "The states at the Fermi level are averaged over about 0.1 eV.", "A label such as V1 counts that element's sites, in the structure's order.", "The formation energy is relative to bcc V, ferromagnetic bcc Fe and α-rhombohedral B.", "Our list of phases has no other structure of this formula, so none was compared.", "r²SCAN puts the magnetic metals Cr, Fe and Co too low in energy beside many of their compounds, so one that has been made can seem unstable, most of all where that element is among its competing phases. In our tests, the formation energies of CoSb, Co₂P, Zr₂Co, HfCo₂, FeGe, FeSi and Cr₃Si lay about 0.1 to 0.2 eV per atom above measured ones, but those of Pt's alloys with Cr or Fe (CrPt₃, FePt, FePt₃ and Fe₃Pt) lay about as far below.", "A non-collinear magnetic order, of which none was calculated, may be lower.", "r²SCAN can give a metal moments that are too large, or that the real one lacks, and can choose the wrong order."], "structure": {"cell": {"a": 8.68, "c": 2.98}, "sites": [["V", "1a", 0, 0, 0], ["V", "6j", 0.0868, 0.3719, 0], ["Fe", "6k", 0.1536, 0.6411, 0.5], ["B", "2c", "1/3", "2/3", 0], ["B", "6k", 0.0688, 0.8403, 0.5]], "relaxed_in": "r²SCAN", "before_relaxation": {"source": "a guess, made by putting other elements into a known structure and scaling its cell", "space_group": "P6/m", "cell": {"a": 8.893, "c": 2.894}, "sites": [["V", "1a", 0, 0, 0], ["V", "6j", 0.0865, 0.3622, 0], ["Fe", "6k", 0.1536, 0.6395, 0.5], ["B", "2c", "1/3", "2/3", 0], ["B", "6k", 0.0654, 0.8465, 0.5]]}}, "values": {"formation_energy_eV_per_atom": -0.545, "energy_above_hull_meV_per_atom": 101, "cohesive_energy_eV_per_atom": 5.79, "band_gap_eV": 0.0, "states_at_fermi_level_per_eV_per_atom": 0.42, "unenhanced_sommerfeld_coefficient_mJ_per_K2_per_mol_of_atoms": 0.99, "density_g_per_cm3": 6.65, "volume_Å3_per_atom": 9.26, "magnetic_order": "antiferromagnetic", "kind_of_order_is_decided_in_this_method": true, "net_moment_μB_per_formula_unit": 0.0, "dimensions_of_bonding": 3, "is_polar": false, "nearest_neighbours_Å": {"B–B": 1.76, "Fe–B": 2.09, "V–B": 2.22}, "neighbours": {"V1": "12 B at 2.31 Å and 8 V (6 at 2.93 and 2 at 2.98 Å)", "V2": "5 B (2 at 2.22, 2 at 2.23 and 1 at 2.38 Å), 6 Fe (2 at 2.52, 2 at 2.53 and 2 at 2.58 Å) and 6 V (3 at 2.93, 2 at 2.98 and 1 at 3.25 Å)", "Fe": "3 B (2 at 2.09 and 1 at 2.19 Å), 6 V (2 at 2.52, 2 at 2.53 and 2 at 2.58 Å) and 3 Fe (2 at 2.53 and 1 at 2.56 Å)", "B1": "6 Fe at 2.09 Å and 3 V at 2.38 Å", "B2": "2 B at 1.76 Å (120° apart), 1 Fe at 2.19 Å and 6 V (2 at 2.22, 2 at 2.23 and 2 at 2.31 Å)"}, "lowest_mixture_of_other_formulas": [{"formula": "VB", "space_group": "Cmcm", "share_of_atoms": 0.667, "formation_energy_eV_per_atom": -0.917, "structure_is_from": "the Materials Project"}, {"formula": "Fe", "share_of_atoms": 0.191}, {"formula": "Fe2B", "space_group": "I4/mcm", "share_of_atoms": 0.143, "formation_energy_eV_per_atom": -0.243, "structure_is_from": "the Materials Project"}], "energy_above_that_mixture_meV_per_atom": 101}, "run_times": {"relaxation_and_ground_state": ["The learned potential PET-OMat, first guess at the structure, which DFT may not use (21 atoms): 9 s on 4 vCPUs (AMD EPYC).", "r²SCAN single point, 2 runs (21 atoms): 21 s (325 k-points, light settings) and 35 s (72 k-points, spin-polarised) on 4 vCPUs (Intel Xeon).", "r²SCAN single point, 24 runs (spin-polarised): from 8 s (21 atoms, 325 k-points, light settings) to 2.1 min (21 atoms, 612 k-points) on 16 vCPUs, summing to 20 min.", "r²SCAN relaxation, 9 runs (spin-polarised): from 27 s (21 atoms, 325 k-points, 6 steps) to 3.3 min (21 atoms, 325 k-points, 8 steps) on 16 vCPUs (Intel Xeon), summing to 15 min.", "r²SCAN single point, 2 runs (21 atoms, spin-polarised, light settings): 34 s (350 k-points) and 66 s (325 k-points) on 16 vCPUs (Intel Xeon).", "r²SCAN single point with band energies (21 atoms, 612 k-points, bands at 324 k-points, spin-polarised): 3.4 min on 16 vCPUs (Intel Xeon).", "Together these used 11 vCPU-hours."]}}